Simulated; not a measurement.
{"formula": "ZnInCrSe4", "space_group": "Imma", "property": "Bader charges", "method": {"name": "r²SCAN, with Bader's analysis of the density", "program": "our DFT code", "known_error": "In our tests on over 100 crystals, our DFT code's and VASP's mean charges of an element differed by 0.01 e in the median, and by about 0.3 e at most, in perchlorates, where our DFT code's match a calculation with all the electrons."}, "notes": ["A Bader charge is not an oxidation state: in a salt it's usually smaller, and in an alloy it also counts how the atoms share the space.", "Our own script averages the atoms' charges, and gives any maximum of the density on a bond between two like atoms of a non-metal or metalloid to those atoms.", "The remaining notes are on the crystal's structure and ground state.", "r²SCAN can choose the wrong magnetic order, or give one to a crystal that really has none."], "caution": "The crystal's structure or ground state is in some doubt; see the notes after the results.", "values": {"mean_charges_e": {"Zn": 0.86, "In": 1.27, "Cr": 1.3, "Se": -0.86}, "mean_basin_volumes_Å3": {"Zn": 15.6, "In": 16.0, "Cr": 11.0, "Se": 29.4}}, "structure": {"cell": {"a": 7.636, "b": 7.681, "c": 10.932}, "sites": [["Zn", "4e", 0, 0.25, 0.6231], ["In", "4a", 0, 0, 0], ["Cr", "4c", 0.25, 0.25, 0.25], ["Se", "8h", 0, 0.0223, 0.2505], ["Se", "8i", 0.2474, 0.25, 0.0161]], "relaxed_in": "r²SCAN", "starting_structure": "a calculated one from the Alexandria database"}, "ground_state": {"method": "r²SCAN", "program": "our DFT code", "energy_above_hull_meV_per_atom": 43, "magnetic_order": "antiferromagnetic"}, "notes_on_the_results": {"notes": ["The remaining notes are on the crystal's structure and ground state.", "Without a U, the gap in r²SCAN of a compound with moments on an open d shell can be several times too narrow."]}, "run_times": {"this_property": ["Our DFT code, r²SCAN single point with Bader charges (28 atoms, 64 k-points, spin-polarised): 59 s on 16 vCPUs (AMD EPYC)."]}}